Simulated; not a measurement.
{"formula": "AgZnAl", "space_group": "Imm2", "property": "electric field gradients and quadrupole couplings", "method": {"name": "r²SCAN", "program": "dft", "known_error": "In our tests on 74 crystals, 83 quadrupole couplings of various elements lay typically 10% from the measured ones, and within 25% four times in five, though small ones can be far off."}, "notes": ["The gradients are for atoms at rest. Vzz is the tensor's principal value of largest size. A coupling is the size of eQVzz/h, for the isotope's tabulated quadrupole moment Q (Stone, IAEA, INDC(NDS)-0833, 2021)."], "caution": "Some of these results are doubtful; see the notes after them.", "structure": {"cell": {"a": 3.074, "b": 3.787, "c": 8.122}, "sites": [["Ag", "2a", 0, 0, 0], ["Zn", "2a", 0, 0, 0.3327], ["Al", "2a", 0, 0, 0.667]], "relaxed_in": "r²SCAN", "starting_structure": "a calculated one from the Alexandria database"}, "values": {"sites": {"Ag": {"Vzz_1e21_V_per_m2": -5.27, "asymmetry": 0.03}, "Zn": {"Vzz_1e21_V_per_m2": -2.8, "asymmetry": 0.79, "isotope": "67Zn", "quadrupole_coupling_size_MHz": 8.25, "highest_NQR_line_MHz": 2.26}, "Al": {"Vzz_1e21_V_per_m2": -1.45, "asymmetry": 0.47, "Vzz_axis": "along c (along its bonds to Ag and Zn)", "isotope": "27Al", "quadrupole_coupling_size_MHz": 5.12, "highest_NQR_line_MHz": 1.48}}}, "ground_state": {"method": "r²SCAN", "program": "dft", "energy_above_hull_meV_per_atom": 46, "magnetic_order": "none"}, "notes_on_the_results": {"notes": ["By Löwdin's projections, Al's p orbital along the axis of Vzz holds 1.09 electrons, and the two across it 0.89 each on average. These counts move charge from anions to cations, so they compare only between sites with like neighbours, and to about 0.03 electron. In our tests such counts followed large changes of a gradient, but not always those of about 10%.", "At Ag and Zn, a coarser mesh of k-points may change the gradient by up to a quarter, or by 0.04 × 10²¹ V/m² where it is small.", "The remaining notes are on the crystal's structure and ground state.", "Another structure of this formula, one from Alexandria in space group P3m1, lies 8 meV per atom below the crystal."]}, "run_times": {"this_property": ["r²SCAN single point with electric field gradients, 2 runs (3 atoms): 13 s (9,000 k-points) and 19 s (23,328 k-points) on 16 vCPUs (AMD EPYC).", "r²SCAN single point (3 atoms, 4,608 k-points): 21 s on 4 vCPUs (AMD EPYC).", "Together these used 9.9 vCPU-minutes."]}}